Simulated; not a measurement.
{"formula": "Cr3Ga", "space_group": "Pm-3n", "property": "relaxed structure and ground state", "method": {"name": "vdW-DF3-opt2", "program": "VASP 6.6.1", "in_general": "The crystal is relaxed with density functional theory in VASP, a plane-wave PAW code, using vdW-DF3-opt2, a nonlocal van der Waals functional, with spin. DFT starts from a learned potential's guess (PET-MAD or PET-OMat) where that lies near the starting structure, and from the starting structure too where the guess goes far. A few collinear magnetic orders are tried wherever a moment survives, and the relaxation keeps the starting symmetry unless such an order lowers it. All this is at 0 K, for perfectly ordered crystals, without zero-point energy, spin–orbit coupling or a Hubbard U. VASP gives the energies, forces and stresses, and our own optimiser moves the atoms and the cell, with the stress corrected for the finite cutoff."}, "structure": {"cell": {"a": 4.558}, "sites": [["Cr", "6c", 0.25, 0, 0.5], ["Ga", "2a", 0, 0, 0]], "relaxed_in": "vdW-DF3-opt2", "starting_structure": "a measured one from the Crystallography Open Database", "before_relaxation": {"space_group": "Pm-3n", "cell": {"a": 4.652}, "sites": [["Cr", "6c", 0.25, 0, 0.5], ["Ga", "2a", 0, 0, 0]]}}, "values": {"volume_Å3_per_atom": 11.84, "density_g_per_cm3": 7.92, "formation_energy_eV_per_atom": -0.042, "band_gap_eV": 0.0, "magnetic_order": "none"}, "measured": ["Measured at an unlisted temperature: a = 4.652 Å (Girgis, Journal of the Less-Common Metals 65, 1, 1979; COD 1524415). The relaxed volume is 5.9% smaller."], "notes_on_the_results": {"notes": ["Relaxed Cr₃Ga: space group Pm-3n, 8 atoms in the primitive cell, 11.84 Å³ per atom, 7.92 g/cm³", "Neighbours: Cr has 10 Cr (2 at 2.28 and 8 at 2.79 Å) and 4 Ga at 2.55 Å. Ga has 12 Cr at 2.55 Å [icosahedron]. The shortest Ga–Ga distance is 3.95 Å.", "Formation energy: −0.042 eV per atom, from antiferromagnetic bcc Cr (space group Im-3m) and α-Ga (space group Cmce).", "Magnetism: no moments. No lower state came from starting with parallel or opposed spins.", "Band gap (vdW-DF3-opt2): none, so it is a metal. The density of states at the Fermi level, averaged over about 0.1 eV, is 0.69 per eV per atom."]}, "run_times": {"this_calculation": ["VASP, vdW-DF3-opt2 single point, 10 runs (8 atoms): from 38 s (256 k-points, light settings) to 4.6 min (256 k-points, spin-polarised, light settings) on 16 vCPUs (AMD EPYC), summing to 19 min.", "VASP, vdW-DF3-opt2 single point, 7 runs (16 atoms, 128 k-points, spin-polarised, light settings): 3.2 to 14 min each on 32 vCPUs (AMD EPYC), summing to 44 min.", "The learned potential PET-OMat, finite-difference Hessian to precondition DFT's relaxation, 3 runs: from 7 s to 8 s (both of those: 16 atoms) on 4 vCPUs (Intel Xeon), summing to 23 s.", "VASP, vdW-DF3-opt2 relaxation (8 atoms, 256 k-points, 2 steps): 1.8 min on 16 vCPUs (AMD EPYC).", "VASP, vdW-DF3-opt2 relaxation, 2 runs (16 atoms, 175 k-points, spin-polarised): 28 min (8 steps) and 32 min (7 steps) on 32 vCPUs (AMD EPYC).", "VASP, vdW-DF3-opt2 single point with band energies (8 atoms, 500 k-points, bands at 55 k-points): 76 s on 16 vCPUs (AMD EPYC).", "Together these used 62 vCPU-hours."]}}